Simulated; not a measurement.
{"formula": "YScO3", "space_group": "Pnma", "property": "band gap's change with temperature", "method": {"name": "the non-adiabatic theory of Allen, Heine and Cardona, with r²SCAN's electrons and harmonic phonons from displaced atoms in a supercell, and a learned potential's thermal expansion", "program": "VASP 6.6.1, with our DFT code for the Born charges, the electronic permittivity and the expansion's effect on the gap; UPET 0.3.1 for the learned potentials; phonopy 4.13.0 to test the phonons; and our own scripts for the force constants, the longest polar waves, Fröhlich's estimate and the expansion", "known_error": "In our tests on tetrahedral group IV, III–V and II–VI semiconductors, 12 slopes near 300 K were typically 12% off measurement, mostly too gentle, and 15 zero-point shifts 40% off (most against the values in Miglio et al., arXiv:2011.12765), mostly too large in size, but other crystals may err far more: in LiH the method missed nearly all of the gap's measured fall from 0 to 300 K."}, "notes": ["Each shift, and each change of the cell, is from the static crystal, whose atoms are at rest. A band edge's shift is positive upward in energy. The edges' wave vectors are the ground state's, and a real or warm crystal may order its valleys otherwise. Excitons, spin–orbit coupling and the phonons' anharmonicity are left out.", "The thermal expansion is by the quasi-harmonic approximation to first order, in the learned potential PET-OMAD, on a structure that the potential relaxed and DFT didn't. Its strains are put on the cell that is given, and DFT gives their effect on the gap.", "Such potentials' expansions are typically 10 to 20% off measurement, and sometimes far more, and they often err on which axis expands more.", "The phonons were calculated in one supercell, of 80 atoms and with one wave vector for its electrons, and interpolated to a mesh of 14×10×14, with a correction for longer polar waves.", "A broadening of the levels by 20 meV leaves the polar phonons' part of the slope unsure by about 20%, and usually too steep.", "Fröhlich's binding, αħω, is what the field of the polar phonons alone would give a carrier at its band edge, and is only for comparison. Its mass is the square of the mean of √m over directions and over the edge's bands, a polar phonon's energy from the edge.", "The gap at 300 K is the ground state's gap plus the shift, so it has that gap's error.", "The remaining notes are on the crystal's structure and ground state.", "The gap in r²SCAN is typically 20 to 30% too narrow, by our tests."], "values": {"slope_at_300_K_meV_per_K": -0.79, "zero_point_shift_meV": -596, "shift_at_300_K_meV": -723, "change_from_0_to_300_K_meV": -127, "band_gap_at_300_K_in_r²SCAN_eV": 4.34, "by_vibrations_at_a_fixed_lattice": {"slope_at_300_K_meV_per_K": -0.68, "zero_point_shift_meV": -574, "shift_at_300_K_meV": -678}, "by_thermal_expansion": {"slope_at_300_K_meV_per_K": -0.11, "zero_point_shift_meV": -22, "shift_at_300_K_meV": -44}, "valence_edge_at_a_fixed_lattice": {"at": "Γ", "slope_at_300_K_meV_per_K": 0.26, "zero_point_shift_meV": 240, "shift_at_300_K_meV": 279}, "conduction_edge_at_a_fixed_lattice": {"at": "Γ", "slope_at_300_K_meV_per_K": -0.42, "zero_point_shift_meV": -333, "shift_at_300_K_meV": -400}, "frohlich_coupling": {"hole": 3.2, "electron": 4.8}, "frohlich_binding_meV": {"hole": 231, "electron": 344}, "frohlich_mass_m_e": {"hole": 1.5, "electron": 3.3}, "mean_electronic_permittivity": 4.3, "mean_static_permittivity": 25.4, "mean_polar_phonon_meV": 71, "mean_phonon_meV": 42, "rms_displacement_along_one_axis_pm": {"O": {"0 K": 5.7, "300 K": 8.3}, "Sc": {"0 K": 3.9, "300 K": 6.2}, "Y": {"0 K": 3.7, "300 K": 7.2}}, "volume_change_in_a_learned_potential_percent": {"0 K": 0.8, "300 K": 1.32}, "axes_change_at_300_K_in_a_learned_potential_percent": {"a": 0.4, "b": 0.35, "c": 0.57}}, "measured": ["Measured on YScO3 (amorphous): band gap 6.0 eV (film).", "Measured on YScO3 (phase not stated): band gap 5.8 eV (film, co-sputtered on Ge).", "Measured on YScO3 (amorphous): static permittivity 17 (film)."], "structure": {"cell": {"a": 5.712, "b": 7.911, "c": 5.421}, "sites": [["Y", "4c", 0.0631, 0.25, 0.4803], ["Sc", "4a", 0, 0, 0], ["O", "4c", 0.4433, 0.25, 0.6292], ["O", "8d", 0.1939, 0.5677, 0.691]], "relaxed_in": "r²SCAN", "starting_structure": "a calculated one from the Materials Project"}, "ground_state": {"method": "r²SCAN", "program": "our DFT code", "energy_above_hull_meV_per_atom": 15, "band_gap_eV": 5.06, "magnetic_order": "none"}, "notes_on_the_results": {"notes": ["A second learned potential, PET-MAD, gives its own expansion, likewise of a structure that it relaxed, which moves the gap by −23 meV at 0 K and −47 meV at 300 K, with a slope of −0.119 meV/K.", "Halving that mesh moves the shifts at 0 and 300 K by 10 and 10 meV, and the slope by 0.02 meV/K.", "In VASP's runs for the vibrations, the gap between the wave vectors of the ground state's edges is 5.07 eV before any shift."]}, "run_times": {"this_property": ["Our DFT code, r²SCAN single point, 8 runs (20 atoms): from 6 s (36 k-points) to 17 s (150 k-points) on 4 vCPUs (AMD EPYC), summing to 88 s.", "Our DFT code, r²SCAN DFPT permittivity and Born charges with their ground state (20 atoms, 36 k-points, further k-points of its own for the field's response): 10 s on 16 vCPUs (AMD EPYC).", "The learned potential PET-OMAD, relaxation, and quasi-harmonic phonons in supercells (20-atom unit cell): 3.7 min on 4 vCPUs (Intel Xeon).", "Our DFT code, r²SCAN single point with band energies, 7 runs (20 atoms, 36 k-points, bands at 44 k-points): 6 to 8 s each on 16 vCPUs (AMD EPYC), summing to 50 s.", "Our DFT code, r²SCAN single point with band energies, 3 runs (20 atoms, 36 k-points, bands at 4 k-points): 4 to 5 s each on 4 vCPUs (AMD EPYC), summing to 13 s.", "The learned potential PET-MAD, relaxation, and quasi-harmonic phonons in supercells (20-atom unit cell): 5.1 min on 4 vCPUs (Intel Xeon)."]}}